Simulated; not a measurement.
{"formula": "HgS", "space_group": "P3_221", "property": "self-trapping of a carrier as a small polaron", "of": {"carrier": "electron"}, "method": {"name": "r²SCAN+rVV10 supercell at one k-point, searched from several distortions in PBEsol, with the carrier's self-interaction avoided by taking its energy from an orbital of the distorted, neutral cell and its forces from a run with a twentieth of it", "program": "VASP 6.6.1, with our DFT code for the permittivities", "known_error": "In 34 cases in oxides and halides, of which only three were free holes, it agreed with measurement on whether a carrier traps itself."}, "notes": ["A starting distortion around a single atom was calculated for Hg, and for no other element.", "The values leave out spin–orbit coupling.", "The remaining notes are on the crystal's structure and ground state.", "The gap in r²SCAN+rVV10 is typically 20 to 30% too narrow, by our tests."], "structure": {"cell": {"a": 4.161, "c": 9.534}, "sites": [["Hg", "3a", 0.2768, 0, "2/3"], ["S", "3b", 0.5076, 0, "1/6"]], "relaxed_in": "r²SCAN+rVV10", "starting_structure": "a measured one from the Crystallography Open Database"}, "values": {"trapping_energy_eV": 0.0}, "ground_state": {"method": "r²SCAN+rVV10", "program": "our DFT code", "energy_above_hull_meV_per_atom": 0, "magnetic_order": "none"}, "notes_on_the_results": {"notes": ["The supercell has 54 atoms, and its images lie 12.0 Å apart. In that cell, at one mean-value k-point, away from Γ, VASP relaxed two starting distortions with PBEsol, in which none bound the electron, and then the likeliest of them with r²SCAN+rVV10. In r²SCAN+rVV10, at that k-point, the undistorted cell's lowest empty orbital is 58% on S and 42% on Hg, counting only what lies within spheres about the atoms, which would miss much of it if it is s-like.", "No self-trapped electron was found. From the likeliest starting structure it spread too far to count as localised in both functionals, even when the forces that it exerts on the atoms were artificially increased. So the trapping energy is given as 0. A large polaron, wider than the cell, isn't ruled out."]}, "run_times": {"this_property": ["Our DFT code, r²SCAN single point, 2 runs (6 atoms): 6 s (72 k-points) and 11 s (300 k-points) on 4 vCPUs (AMD EPYC).", "Our DFT code, r²SCAN single point with band energies, 3 runs (6 atoms, 72 k-points): from 6 s (bands at 12 k-points) to 11 s (bands at 69 k-points) on 4 vCPUs (AMD EPYC), summing to 24 s.", "Our DFT code, r²SCAN DFPT Γ-point phonons, permittivity and Born charges with their ground state (6 atoms, 144 k-points, further k-points of its own for the field's response): 19 s on 16 vCPUs (AMD EPYC)."]}}